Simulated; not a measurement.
{"formula": "Zn3Sb4O6F6", "space_group": "I-43m", "property": "surface energy and band edges", "of": {"face": "(3 1 0)", "terminations": ["F (out of O2F2), with O (out of O2F2) at 1.29 Å, Sb at 1.57 Å, Zn2F2 at 1.94 Å, Sb at 2.40 Å, OF2 (out of O2F2) at 2.58 Å and ZnO2 at 3.23 Å beneath it as cut", "O (out of O2F2), with Sb at 0.28 Å, Sb at 1.11 Å, OF2 (out of O2F2) at 1.29 Å, ZnO2 at 1.94 Å, O2F (out of O2F2) at 2.58 Å and Sb at 2.77 Å beneath it as cut"]}, "method": {"name": "r²SCAN on a slab, with HSE06 for the band edges that are marked so", "program": "dft", "known_error": "In our tests on ten faces, ionisation energies were on average 0.4 eV off in HSE06 and 0.8 in r²SCAN, and up to 1.1 and 1.7 too low (MgO), and seven faces' affinities 0.3 and 0.4 eV off on average, and up to 0.9 and 1.2; the surface energy is untested."}, "notes": ["The band edges are the crystal's own, and leave out the face's states in the gap, which either side may hold.", "The cut isn't flat, but goes round some atoms.", "The cut breaks 3.8 Zn–F (2.04 Å) and 3.8 Zn–O (2.04 Å) bonds per nm², for the two new faces together.", "The slab's two sides differ, so its energy and stress are their means, and any pair of numbers is in the order of the terminations.", "The slab is bare and stoichiometric. A learned potential (PET-OMat) chose its cut and starting positions, from which r²SCAN relaxed it, with its middle held. A reconstruction may have been missed.", "The values leave out spin–orbit coupling.", "The remaining notes are on the crystal's structure and ground state.", "The gap in r²SCAN is typically 20 to 30% too narrow, by our tests."], "caution": "Some of these results are doubtful; see the notes after them.", "values": {"mean_surface_energy_J_per_m2": 0.51, "ionisation_energy_eV": [7.77, 7.02], "electron_affinity_eV": [4.24, 3.48], "ionisation_energy_hse06_eV": [8.54, 7.76], "electron_affinity_hse06_eV": [3.98, 3.2], "filled_surface_states_above_valence_top_eV": 0.45, "mean_tensile_surface_stress_averaged_over_directions_N_per_m": 0.7, "outer_atoms_move_out_from_slab_middle_A": [{"F": -0.32}, {"O": 0.02}]}, "structure": {"cell": {"a": 8.167}, "sites": [["Zn", "6b", 0, 0.5, 0.5], ["Sb", "8c", 0.1608, 0.1608, 0.1608], ["O", "12e", 0.2498, 0, 0], ["F", "12d", 0.25, 0.5, 0]], "relaxed_in": "r²SCAN", "starting_structure": "a measured one from the Crystallography Open Database", "slab": {"atoms": 114, "thickness_A": 15.5, "surface_cell": {"a": 8.17, "b": 13.54, "gamma": 107.5}}}, "ground_state": {"method": "r²SCAN", "program": "dft", "energy_above_hull_meV_per_atom": 0, "magnetic_order": "none"}, "notes_on_the_results": {"notes": ["Relaxing forms new Sb–F bonds of 2.18 Å.", "Relaxed in a learned potential, the crystal itself gains a little by distorting, which may have lowered this surface energy by up to 0.04 J/m²."]}, "run_times": {"this_property": ["The learned potential PET-OMat, first guess at the structure, which DFT may not use (19 atoms): 9 s on 4 vCPUs (Intel Xeon).", "The learned potential PET-OMat, screening and relaxations of candidate slabs, 4 runs: from 1.7 min (at most 128 atoms, 1 face) to 6.4 min (at most 128 atoms, 7 faces) on 16 vCPUs, summing to 14 min.", "r²SCAN relaxation in a fixed cell, 6 runs (cell with vacuum): from 27 s (57 atoms, 4 k-points, 7 steps) to 1.9 min (57 atoms, 9 k-points, 15 steps) on 16 vCPUs (AMD EPYC), summing to 6.6 min.", "r²SCAN single point, 12 runs: from 17 s (38 atoms, 9 k-points, cell with vacuum) to 6.6 min (114 atoms, 28 k-points, cell with vacuum) on 16 vCPUs (AMD EPYC), summing to 16 min.", "r²SCAN single point, 5 runs: from 7 s (19 atoms, 54 k-points) to 46 s (57 atoms, 4 k-points, cell with vacuum) on 4 vCPUs (AMD EPYC), summing to 2.3 min.", "r²SCAN single point with band energies, 3 runs (cell with vacuum): from 53 s (57 atoms, 9 k-points, bands at 20 k-points) to 3.9 min (114 atoms, 6 k-points, bands at 17 k-points) on 16 vCPUs (AMD EPYC), summing to 5.8 min.", "r²SCAN single point with band energies (19 atoms, 3×3×3 k-mesh, bands at 1 k-point): 9 s on 4 vCPUs (AMD EPYC).", "HSE06 single point with band energies (19 atoms, 3×3×3 k-mesh, bands at 1 k-point): 15 s on 16 vCPUs (AMD EPYC).", "HSE06 single point, 3 runs (cell with vacuum): from 38 s (38 atoms, 4 k-points) to 99 s (76 atoms, 2 k-points) on 16 vCPUs (AMD EPYC), summing to 3.4 min.", "Together these used 13 vCPU-hours.", "These runs were for 4 cuts of its faces together."]}}